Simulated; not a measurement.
{"formula": "KCaF3", "space_group": "Pnma", "property": "Seebeck coefficient against doping and temperature", "of": {"carriers": "holes"}, "method": {"name": "Boltzmann equation at a constant relaxation time, on r²SCAN's bands with spin–orbit coupling", "program": "The DFT code and BoltzTraP2 26.3.1", "known_error": "In our only tests with gaps over 1 eV in r²SCAN, on three oxides and TiCoSb, whose gaps reach 2.2 eV, it fell short of all 14 measured coefficients, typically by a third. Our checks add no k-points between the lines that a note describes, so a value can occasionally be off by several times what they show, above all where many bands cross near an edge, as in a supercell."}, "notes": ["Each mass is that of one parabolic band with as many holes and the same conductivity or Seebeck coefficient.", "The values without an axis are for grains of all orientations side by side.", "While one sign of carrier conducts, the coefficient depends on how the relaxation time changes with energy, and not on its length. The second set of values has scattering in proportion to the density of states, which in doped crystals missed measurements by more, nearly always falling short, and sometimes had the wrong sign.", "Doping only moves the Fermi level in the static crystal's bands, which is crude at 10²¹ per cm³. Phonon drag and polarons are left out, and whether the crystal can be so doped or so heated isn't calculated.", "The remaining notes are on the crystal's structure and ground state.", "The gap of a halide in r²SCAN is typically 25 to 35% too narrow, by our tests."], "caution": "Some of these results are doubtful; see the notes after them.", "values": {"net_doping_per_cm3": [1e+18, 1e+19, 1e+20, 1e+21], "seebeck_coefficient_microvolt_per_K": {"300 K": [888, 689, 491, 293], "600 K": [949, 751, 552, 354], "900 K": [984, 785, 587, 389]}, "seebeck_coefficient_with_scattering_by_density_of_states_microvolt_per_K": {"300 K": [874, 676, 477, 281], "600 K": [950, 751, 553, 356], "900 K": [999, 800, 602, 404]}, "seebeck_coefficient_by_axis_microvolt_per_K": {"a": {"300 K": [898, 699, 501, 303], "600 K": [955, 757, 558, 360], "900 K": [985, 787, 589, 390]}, "b": {"300 K": [null, null, null, null], "600 K": [null, null, null, null], "900 K": [null, null, null, null]}, "c": {"300 K": [870, 671, 473, 275], "600 K": [943, 745, 546, 349], "900 K": [984, 786, 587, 389]}}, "conductivity_over_relaxation_time_1e18_per_ohm_m_s": {"300 K": [0.0015, 0.015, 0.15, 1.4], "600 K": [0.0011, 0.011, 0.11, 1.1], "900 K": [0.0009, 0.009, 0.09, 0.89]}, "conductivity_over_relaxation_time_by_axis_1e18_per_ohm_m_s": {"a": {"300 K": [0.0015, 0.015, 0.15, 1.4], "600 K": [0.0011, 0.011, 0.11, 1.1], "900 K": [0.00098, 0.0098, 0.098, 0.98]}, "b": {"300 K": [null, null, null, null], "600 K": [null, null, null, null], "900 K": [null, null, null, null]}, "c": {"300 K": [0.0014, 0.014, 0.14, 1.4], "600 K": [0.00093, 0.0093, 0.093, 0.91], "900 K": [0.00077, 0.0077, 0.077, 0.76]}}, "fermi_level_below_the_valence_band_top_eV": {"300 K": [-0.22, -0.16, -0.1, -0.04], "600 K": [-0.48, -0.36, -0.24, -0.12], "900 K": [-0.76, -0.58, -0.4, -0.22]}, "conductivity_mass_in_electron_masses": {"300 K": [19, 19, 19, 20], "600 K": [26, 26, 26, 27], "900 K": [31, 31, 31, 32]}, "seebeck_mass_in_electron_masses": {"300 K": [21, 21, 21, 21], "600 K": [17, 17, 17, 17], "900 K": [15, 15, 15, 15]}, "highest_power_factor_over_relaxation_time_1e10_W_per_m_K2_s": {"300 K": 12, "600 K": 13, "900 K": 13}, "doping_at_that_power_factor_per_cm3": {"300 K": 1e+21, "600 K": 1e+21, "900 K": 1e+21}, "seebeck_coefficient_at_that_power_factor_microvolt_per_K": {"300 K": 293, "600 K": 354, "900 K": 389}, "gap_of_these_bands_eV": 7.66}, "structure": {"cell": {"a": 6.227, "b": 8.693, "c": 6.114}, "sites": [["K", "4c", 0.0423, 0.25, 0.489], ["Ca", "4a", 0, 0, 0], ["F", "4c", 0.4718, 0.25, 0.5835], ["F", "8d", 0.2098, 0.5445, 0.7083]], "relaxed_in": "r²SCAN", "starting_structure": "a calculated one from the Materials Project"}, "ground_state": {"method": "r²SCAN", "program": "dft", "energy_above_hull_meV_per_atom": 1, "magnetic_order": "none"}, "notes_on_the_results": {"notes": ["The holes are so heavy that they may hop rather than move in bands, which the calculation assumes.", "The bands have a gap of 7.66 eV, against a gap of 7.66 eV without spin–orbit coupling.", "Within 0.3 eV of their top, the valence bands have maxima at the zone-boundary point k = (0.5, 0, 0.5) (one valley, shared by 2 bands), at Γ (one valley, shared by 3 bands, 0.02 eV lower), at Γ (one valley, 0.05 eV lower), at Γ (one valley, 0.07 eV lower) and further off at other points. Here k is in the reciprocal axes of the conventional cell. Valleys with a barrier of under 15 meV between them count as one. Where two bands cross, the interpolation can make the crossing look like a valley.", "The sums count the calculated bands' states within 1.2 eV of the band edges, with BoltzTraP2's limit on the Fermi function's argument (fd._FD_XMAX) set to 60. For the second set, our script finds the mean squared velocity at each energy in bins of 0.005 meV, on up to eight randomly shifted k-meshes.", "BoltzTraP2 interpolated the bands from 464 k-points that symmetry leaves distinct, and misses further points near the edges by about 2 meV. The crystal's lattice planes lie up to 8.7 Å apart, so each k-point near a band edge was put on a line of 12 across the zone, at right angles to those planes. As a check, the sums were repeated with lines of half as many, and with a Fourier series that is smoother from one line to the next, each time with other random shifts. That changes the given tables of Seebeck coefficients and conductivities by 4% or less, with a coefficient's size taken as at least 86 μV/K and at most 500. Any that it changes by over 5%, or doesn't give, is null, as is an axis's coefficient wherever its conductivity is. So is any mass or power factor that rests on one, or itself changes by over 10%, or whose best doping isn't settled.", "The highest power factor is sought among the dopings of 10¹⁷ to 10²¹ per cm³ that give the coefficient the carriers' own sign, and leave the Fermi level within 0.5 eV of the gap. At 300, 600 and 900 K it is still rising at one of those limits.", "The remaining notes are on the crystal's structure and ground state.", "The crystal's relaxation began in space group P2_1/m with 20 atoms in the primitive cell, and ended within 0.03 Å of the higher symmetry of space group Pnma.", "Learned potentials relaxed some other structures of this formula and put them higher, and DFT didn't calculate them, so one may still be lower."]}, "run_times": {"this_property": ["r²SCAN+SOC single point with band energies, 3 runs (20 atoms, 36 k-points): from 31 s (bands at 40 k-points) to 50 s (bands at 91 k-points) on 16 vCPUs (AMD EPYC), summing to 1.9 min.", "r²SCAN+SOC single point with band energies, 2 runs (20 atoms, 36 k-points): 3.2 min (bands at 165 k-points) and 3.5 min (bands at 164 k-points) on 16 vCPUs (Intel Xeon).", "BoltzTraP2, band interpolation and Boltzmann transport, 3 runs (20 atoms, 38 bands): from 54 s (464 irreducible k-points) to 57 s (315 irreducible k-points) on 4 vCPUs (AMD EPYC), summing to 2.8 min.", "BoltzTraP2, band interpolation and search for valleys (20 atoms, 38 bands, 141 irreducible k-points): 3 s on 4 vCPUs (AMD EPYC).", "Together these used 2.5 vCPU-hours."]}}